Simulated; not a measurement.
{"formula": "Ba2P2TeO9", "space_group": "P-1", "property": "Bader charges", "method": {"name": "r²SCAN, with Bader's analysis of the density", "program": "our DFT code", "known_error": "In our tests on over 100 crystals, our DFT code's and VASP's mean charges of an element differed by 0.01 e in the median, and by about 0.3 e at most, in perchlorates, where our DFT code's match a calculation with all the electrons."}, "notes": ["Sites are numbered by element in the order of the structure's list, and are given only where an element's atoms differ by 0.05 e or more.", "A Bader charge is not an oxidation state: in a salt it's usually smaller, and in an alloy it also counts how the atoms share the space.", "Our own script averages the atoms' charges, and gives any maximum of the density on a bond between two like atoms of a non-metal or metalloid to those atoms.", "The values leave out spin–orbit coupling.", "The remaining notes are on the crystal's structure and ground state.", "The gap in r²SCAN is typically 20 to 30% too narrow, by our tests."], "values": {"mean_charges_e": {"Ba": 1.69, "P": 3.85, "Te": 2.47, "O": -1.51}, "charges_of_unlike_sites_e": {"O1": -1.58, "O2": -1.59, "O3": -1.57, "O4": -1.47, "O5": -1.58, "O6": -1.57, "O7": -1.22, "O8": -1.52, "O9": -1.47}, "mean_basin_volumes_Å3": {"Ba": 24.2, "P": 2.8, "Te": 18.5, "O": 15.7}}, "structure": {"cell": {"a": 6.955, "b": 7.407, "c": 8.934, "alpha": 76.84, "beta": 80.1, "gamma": 75.66}, "sites": [["Ba", "2i", 0.1027, 0.3834, 0.2434], ["Ba", "2i", 0.3673, 0.8052, 0.4173], ["P", "2i", 0.1381, 0.1213, 0.6463], ["P", "2i", 0.3775, 0.5193, 0.8172], ["Te", "2i", 0.3525, 0.8883, 0.9555], ["O", "2i", 0.0366, 0.7083, 0.3494], ["O", "2i", 0.0687, 0.9352, 0.6745], ["O", "2i", 0.199, 0.5261, 0.94], ["O", "2i", 0.2767, 0.1104, 0.7763], ["O", "2i", 0.2799, 0.149, 0.4942], ["O", "2i", 0.3302, 0.5211, 0.6568], ["O", "2i", 0.3792, 0.0726, 0.0998], ["O", "2i", 0.4476, 0.6544, 0.1439], ["O", "2i", 0.4688, 0.6999, 0.8051]], "relaxed_in": "r²SCAN", "starting_structure": "a calculated one from the Materials Project"}, "ground_state": {"method": "r²SCAN", "program": "our DFT code", "energy_above_hull_meV_per_atom": 0, "magnetic_order": "none"}, "run_times": {"this_property": ["Our DFT code, r²SCAN single point with Bader charges (28 atoms, 100 k-points): 30 s on 16 vCPUs (AMD EPYC)."]}}